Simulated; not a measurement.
{"formula": "Li3PaBr8", "space_group": "R-3m", "property": "effective masses", "method": {"name": "r²SCAN+rVV10 without spin–orbit coupling or phonons, as the bare bands' conductivity masses, averaged over each edge's carriers at 300 K", "program": "The DFT code and BoltzTraP2 26.3.1"}, "notes": ["A carrier's mass is the harmonic mean over directions.", "The distance to the next band is the least at one k-point, among the states within 0.1 eV of the edge.", "A density-of-states mass gives the effective density of states at 300 K, and can lie under the conductivity mass where a band isn't parabolic.", "Values are capped at 50 mₑ. A heavier mass is only rough, and the interpolation's noise can make it far too light.", "In reality an actinide's 5f bands are much changed by spin–orbit coupling and by correlation, which are left out, so the figures for any edge that is made of them are only a rough guide.", "Coordinates of k are in the reciprocal axes of the conventional cell.", "The remaining notes are on the crystal's structure and ground state.", "Few compounds of Pa have been made, so a missing competing phase is likelier than usual.", "Where empty 5f levels set the gap, that in r²SCAN+rVV10 can be far narrower than a hybrid functional's, and we haven't tested it against measurement.", "With spin–orbit coupling a gap in r²SCAN+rVV10 is usually too narrow, so it needn't be nearer the real one than the gap without."], "caution": "Some of these results are doubtful; see the notes after them.", "values": {"electron_mass_mₑ": "over 50", "electron_masses_by_direction_mₑ": {"in the ab plane": "over 50", "along c": "over 50"}, "electron_density_of_states_mass_mₑ": 26, "effective_density_of_conduction_states_at_300_K_per_cm3": 3.3e+21, "conduction_bottom_at": "Γ", "distance_to_the_next_conduction_band_eV": 0.21, "hole_mass_mₑ": 3.3, "hole_masses_by_direction_mₑ": {"in the ab plane": 6.3, "along c": 1.7}, "hole_density_of_states_mass_mₑ": 11, "effective_density_of_valence_states_at_300_K_per_cm3": 9.2e+20, "valence_top_at": "near k = (0.19, 0.19, 0)", "distance_to_the_next_valence_band_eV": 0.01}, "structure": {"cell": {"a": 7.91, "c": 18.634}, "sites": [["Li", "9d", 0.5, 0, 0.5], ["Pa", "3b", 0, 0, 0.5], ["Br", "6c", 0, 0, 0.2323], ["Br", "18h", 0.1594, 0.8406, 0.5862]], "relaxed_in": "r²SCAN+rVV10", "starting_structure": "a calculated one from the Alexandria database"}, "ground_state": {"method": "r²SCAN+rVV10", "program": "dft", "energy_above_hull_meV_per_atom": 50, "magnetic_order": "none"}, "notes_on_the_results": {"notes": ["Electrons, whose edge lies at Γ: 320 mₑ in the ab plane and 2000 along c, with a harmonic mean of 440. Their density-of-states mass, with all bands and valleys, is 25.9 mₑ. At the edge's own wavevector, the next band lies 0.25 eV higher. Among the states within 0.1 eV of the edge, that vertical distance falls to about 0.21 eV.", "With spin–orbit coupling the conduction bottom is at the zone-boundary point k = (0, 0, 1.5), so the electrons' masses may differ from these."], "on_the_method": {"known_error": "We have no test on bands as narrow as its electrons' and holes', whose masses depend strongly on the functional, and whose real carriers often hop as small polarons."}}, "run_times": {"this_property": ["r²SCAN+rVV10 single point with band energies, 2 runs (12 atoms, 3×3×3 k-mesh): 9 s (bands at 1 k-point) and 13 s (bands at 28 k-points) on 4 vCPUs (Intel Xeon).", "r²SCAN+rVV10 single point with band energies, 4 runs (12 atoms, 3×3×3 k-mesh): from 9 s (bands at 162 k-points) to 22 s (bands at 320 k-points) on 16 vCPUs (Intel Xeon), summing to 60 s.", "BoltzTraP2, band interpolation and Boltzmann transport (12 atoms, 11 bands, 412 irreducible k-points): 9 s on 4 vCPUs (AMD EPYC).", "Together these used 18 vCPU-minutes."]}}